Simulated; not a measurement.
{"formula": "Pd4AgAu", "space_group": "P2/c", "property": "orbital make-up of the electronic states", "method": {"name": "r²SCAN, with Löwdin's projections of the states", "program": "our DFT code", "known_error": "In our tests on 61 crystals, our DFT code and VASP agreed within 0.05 eV on a centre and 1 point on a share nine times in ten, but another choice of orbitals often changes a share by 10 to 60% of itself, and typically moves a centre by 0.1 eV, or by 0.3 for an early metal's d and 0.7 for a metal's p."}, "notes": ["Our DFT code projects the states on free atoms' orbitals, made orthogonal by Löwdin's method, and our own script averages over energy, so counts and shares are approximate.", "A shell's centre is the mean energy of the middle 80% of its filled states, over all its element's atoms, and its marks are the means around their 10% and 90% points. Its count includes its share of the bonds, so a formally empty shell has one too.", "Energies are from the Fermi level, and states are counted down to −12 eV. A shell may have gaps between its marks, so its centre is a mean and needn't be a level. Weight in a distant band can pull a mark far out, and the centre too.", "Densities of states are of both spins, and are converged to about 5%, except beside narrow peaks and in dips. Those at the Fermi level are averaged over about 0.1 eV, so beside a steep edge they take in its tail.", "The rest of the states lies in shells that aren't named, such as most elements' outer s, or in no orbital, as between the atoms. Most metals' empty p shells aren't projected on, so their neighbours' counts and shares take in part of that weight.", "These states are calculated without spin–orbit coupling, which would split Au 5d."], "caution": "The crystal's structure or ground state is in some doubt; see the notes after the results.", "values": {"filled_shells": {"Pd 4d": {"electrons_per_atom": 9.4, "centre_eV": -2.05, "lower_mark_eV": -4.4, "upper_mark_eV": -0.3}, "Ag 4d": {"electrons_per_atom": 9.8, "centre_eV": -4.07, "lower_mark_eV": -5.2, "upper_mark_eV": -1.8}, "Au 5d": {"electrons_per_atom": 9.7, "centre_eV": -3.91, "lower_mark_eV": -5.4, "upper_mark_eV": -1.2}}, "states_at_the_fermi_level_per_eV_per_atom": 1.22, "mean_states_per_eV_per_atom_in_ranges_from_the_fermi_level": {"−1.5 to 0 eV": 1.84, "−0.3 to 0 eV": 2.13, "0 to 0.3 eV": 0.57, "0 to 1.5 eV": 0.32}, "shares_at_the_fermi_level_percent": {"Pd 4d": 86, "Au 5d": 5, "Ag 4d": 2, "the rest": 7}, "states_at_the_fermi_level_per_eV_per_atom_of_its_element": {"Pd 4d": 1.58, "Ag 4d": 0.14, "Au 5d": 0.35}}, "structure": {"cell": {"a": 7.266, "b": 4.872, "c": 5.405, "beta": 98.61}, "sites": [["Pd", "4g", 0.1656, 0.0838, 0.414], ["Pd", "4g", 0.3332, 0.4133, 0.087], ["Ag", "2e", 0, 0.5861, 0.25], ["Au", "2f", 0.5, 0.9093, 0.25]], "relaxed_in": "r²SCAN", "starting_structure": "a calculated one from the Alexandria database"}, "ground_state": {"method": "r²SCAN", "program": "our DFT code", "energy_above_hull_meV_per_atom": 43, "magnetic_order": "ferromagnetic", "kind_of_order_is_decided_in_this_method": false}, "notes_on_the_results": {"notes": ["Within 1.5 eV of the Fermi level the density of states, per eV and atom and averaged over about 0.1 eV, is highest (2.53) at −0.30 eV. Within 1.5 eV of the Fermi level it is lowest (0.25) at +0.80 eV.", "The remaining notes are on the crystal's structure and ground state.", "The magnetic order is undecided, since the lowest states are too close to rank with confidence. DFT often gives a metal weak moments that the real one lacks, so this one's may not be real.", "The moments vanish in a run with spin–orbit coupling, so the magnetic order that is given may exist only without it."]}, "run_times": {"this_property": ["Our DFT code, r²SCAN single point with density of states (12 atoms, 245 k-points, 1,512-point k-mesh for the density of states, spin-polarised): 4.9 min on 16 vCPUs (Intel Xeon)."]}}